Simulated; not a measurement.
{"formula": "Sr3In2P4", "space_group": "Pnnm", "property": "quasiparticle band gap", "method": {"name": "G₀W₀ from r²SCAN, without phonons or spin–orbit coupling, but for the values that name the coupling", "program": "dft", "known_error": "In our tests on 16 semiconductors with heavy atoms, none an oxide, G₀W₀ from r²SCAN missed the measured band gap by 0.2 eV on average without spin–orbit coupling, and by 0.13 with it."}, "notes": ["For the gap with spin–orbit coupling, each band edge is moved as the coupling moves it in r²SCAN.", "The DFT code gives the quasiparticle levels, and our own scripts extrapolate them in plane waves and k-points and interpolate them onto a denser mesh of k-points."], "caution": "The crystal's structure or ground state is in some doubt; see the notes after the results.", "values": {"band_gap_eV": 1.54, "gap_type": "direct", "valence_top_at": "Γ", "conduction_bottom_at": "Γ", "least_direct_gap_eV": 1.54, "numerical_error_eV": 0.07, "quasiparticle_weight_at_valence_top": 0.75, "quasiparticle_weight_at_conduction_bottom": 0.78, "gap_between_the_same_states_in_r²SCAN_eV": 1.01, "gap_between_the_same_states_with_bare_exchange_eV": 6.2, "band_gap_with_spin_orbit_eV": 1.53, "least_direct_gap_with_spin_orbit_eV": 1.53}, "structure": {"cell": {"a": 6.849, "b": 16.289, "c": 4.297}, "sites": [["Sr", "2a", 0, 0, 0], ["Sr", "4g", 0.2883, 0.1985, 0], ["In", "4g", 0.1341, 0.4146, 0], ["P", "4g", 0.2388, 0.5676, 0], ["P", "4g", 0.2453, 0.8339, 0]], "relaxed_in": "r²SCAN+rVV10", "starting_structure": "a calculated one from the Materials Project"}, "ground_state": {"method": "r²SCAN+rVV10", "program": "dft", "energy_above_hull_meV_per_atom": 0, "band_gap_eV": 0.98, "magnetic_order": "none"}, "notes_on_the_results": {"notes": ["G₀W₀ starts from r²SCAN without rVV10, whose gap on this structure is 1.01 eV.", "On 18 k-points, with the screening and the empty bands cut off at 100 eV, G₀W₀'s gap is an unconverged 1.43 eV. Extrapolating the mesh, from 6 and 18 points, changes that by +0.06 eV. Extrapolating the basis, by runs with harder PAW files and cutoffs of up to 260 eV on a coarser mesh, and by a remainder that is fitted to higher cutoffs in small cells, changes it by +0.04 eV. The numerical error is about ±0.07 eV, mostly from the k-mesh.", "Spin–orbit coupling changes r²SCAN's gap by under 0.02 eV.", "The remaining notes are on the crystal's structure and ground state.", "Learned potentials relaxed some other structures of this formula and put them higher, and DFT didn't calculate them, so one may still be lower."]}, "run_times": {"this_property": ["G₀W₀@r²SCAN quasiparticle energies with their ground state, 3 runs (18 atoms): from 39 s (2 k-points, 1,165 bands, 100 eV screening cutoff) to 78 s (2 k-points, 1,263 bands, 105 eV screening cutoff) on 4 vCPUs (AMD EPYC), summing to 3.2 min.", "G₀W₀@r²SCAN quasiparticle energies with their ground state, 2 runs (18 atoms): 45 s (2 k-points, 2,399 bands, 165 eV screening cutoff) and 47 s (18 k-points, 1,165 bands, 100 eV screening cutoff) on 16 vCPUs (AMD EPYC).", "G₀W₀@r²SCAN quasiparticle energies with their ground state (18 atoms, 2 k-points, 4,655 bands, 260 eV screening cutoff): 88 s on 60 vCPUs (Intel Xeon).", "r²SCAN+rVV10 single point with band energies (18 atoms, 48 k-points, bands at 7 k-points): 7 s on 16 vCPUs (AMD EPYC).", "r²SCAN single point, 2 runs (18 atoms): 14 s (24 k-points) and 25 s (84 k-points) on 4 vCPUs (AMD EPYC).", "r²SCAN single point with band energies (18 atoms, 24 k-points, bands at 44 k-points): 10 s on 16 vCPUs (AMD EPYC).", "r²SCAN single point with band energies (18 atoms, 24 k-points, bands at 4 k-points): 10 s on 4 vCPUs (AMD EPYC).", "r²SCAN+SOC single point with band energies (18 atoms, 24 k-points, with a search for the band edges over many further k-points): 23 s on 16 vCPUs (AMD EPYC).", "Together these used 2.3 vCPU-hours."]}}